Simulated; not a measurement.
{"formula": "MgCd2Se3", "space_group": "Imm2", "property": "infrared spectrum", "method": {"name": "r²SCAN+rVV10, from the harmonic vibrations at Γ and the Born charges, with the response to a field in r²SCAN", "program": "dft", "known_error": "In our tests of r²SCAN on 200 measured infrared and Raman lines of 41 crystals, half of the frequencies were within 1.6% and nine in ten within 7%, soft ones worst, but no intensity was compared with a measurement."}, "notes": ["By symmetry, the optical modes are 2A2, seen in Raman spectra alone; and 5A1 + 3B1 + 5B2, seen in both Raman and infrared spectra.", "The lines are at their harmonic, transverse frequencies. Stability away from Γ wasn't calculated. Only some are described one by one, mostly the strongest. Intensities are areas, averaged over directions and for a mole of the formula as it's written. A relative one has the largest as 100, and is null where symmetry forbids the line. Brackets give the direction of the field that is absorbed. Only the main shares of the kinetic energy are given. A line with no motion named may still stretch bonds.", "The remaining notes are on the crystal's structure and ground state.", "The gap in r²SCAN+rVV10 is typically 20 to 30% too narrow, by our tests."], "caution": "Some of these results are doubtful; see the notes after them.", "structure": {"cell": {"a": 4.277, "b": 12.811, "c": 6.036}, "sites": [["Mg", "2a", 0, 0, 0], ["Cd", "4d", 0, 0.3343, 0.0033], ["Se", "2b", 0, 0.5, 0.2653], ["Se", "4d", 0, 0.1627, 0.2462]], "relaxed_in": "r²SCAN+rVV10", "starting_structure": "a calculated one from the Alexandria database"}, "values": {"infrared_active_lines": 13, "strongest_line_cm-1": 280, "its_intensity_km_per_mol": 214, "total_intensity_km_per_mol": 1174, "highest_polar_longitudinal_frequency_cm-1": 308, "lines": [{"frequency_cm-1": 42, "symmetry": "A2", "relative_intensity": null, "raman_active": true, "kinetic_energy": "Cd 70%, Se 30%"}, {"frequency_cm-1": 148, "symmetry": "A1 (∥ c)", "relative_intensity": 26, "raman_active": true, "kinetic_energy": "Se 50%, Cd 44%"}, {"frequency_cm-1": 170, "symmetry": "A1 (∥ c)", "relative_intensity": 27, "raman_active": true, "kinetic_energy": "Se 85%, Cd 15%"}, {"frequency_cm-1": 170, "symmetry": "B1 (∥ a)", "relative_intensity": 89, "raman_active": true, "kinetic_energy": "Se 64%, Cd 36%", "motion": "stretches Cd–Se"}, {"frequency_cm-1": 171, "symmetry": "B2 (∥ b)", "relative_intensity": 26, "raman_active": true, "kinetic_energy": "Se 85%", "motion": "stretches Cd–Se"}, {"frequency_cm-1": 184, "symmetry": "B2 (∥ b)", "relative_intensity": 33, "raman_active": true, "kinetic_energy": "Se 70%, Cd 28%", "motion": "stretches Cd–Se"}, {"frequency_cm-1": 186, "symmetry": "A1 (∥ c)", "relative_intensity": 33, "raman_active": true, "kinetic_energy": "Se 73%, Cd 26%", "motion": "stretches Cd–Se"}, {"frequency_cm-1": 280, "symmetry": "B2 (∥ b)", "relative_intensity": 100, "raman_active": true, "kinetic_energy": "Mg 81%, Se 19%", "motion": "stretches Mg–Se"}, {"frequency_cm-1": 281, "symmetry": "B1 (∥ a)", "relative_intensity": 88, "raman_active": true, "kinetic_energy": "Mg 76%, Se 24%", "motion": "stretches Mg–Se"}, {"frequency_cm-1": 285, "symmetry": "A1 (∥ c)", "relative_intensity": 99, "raman_active": true, "kinetic_energy": "Mg 84%, Se 16%", "motion": "stretches Mg–Se"}], "all_absorbing_lines_cm-1": [59, 69, 76, 143, 148, 170, 170, 171, 184, 186, 280, 281, 285], "their_relative_intensities": [1, 1, 2, 22, 26, 27, 89, 26, 33, 33, 100, 88, 99]}, "ground_state": {"method": "r²SCAN+rVV10", "program": "dft", "energy_above_hull_meV_per_atom": 9, "magnetic_order": "none"}, "notes_on_the_results": {"notes": ["The second strongest line, at 285 cm⁻¹, is 99% as strong as the strongest, so a small error could make them change places.", "The Born charges, as means over directions and each element's atoms, are 1.92 for Mg, 2.17 for Cd and −2.09 for Se."]}, "run_times": {"this_property": ["r²SCAN+rVV10 finite-difference Γ-point phonons with their ground state (6 atoms, 120 k-points): 2.8 min on 16 vCPUs (Intel Xeon).", "r²SCAN DFPT permittivity and Born charges with their ground state (6 atoms, 120 k-points, 480-point k-mesh for the field's response in a reduced basis): 2.0 min on 16 vCPUs (AMD EPYC).", "Together these used 76 vCPU-minutes."]}}